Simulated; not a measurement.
{"formula": "Ni5Al", "space_group": "C2/m", "property": "magnetic ground state among collinear orders", "method": {"name": "r²SCAN", "program": "dft", "known_error": "On metals of V to Ni other than oxides and halides in our tests, it told rightly whether a magnet has a net moment or is an antiferromagnet in 82 of 96, made strong magnets' net moments 14% too large on average, and gave moments to 13 of 22 that have no magnetic order. Its competing phases and elements may have used any of our builds. Put on one zero, their energies agreed within 0.13 meV per atom in nine of ten, but about one magnetic run in fifty ended in another state."}, "notes": ["The moments are spins alone, and a site's is that within a sphere whose radius is about 0.4 of its atom's shortest bond.", "A label such as Ni1 counts that element's sites, in the structure's order.", "Moments that are too large can reverse the polarisation's sign, as they do in iron.", "In our tests r²SCAN made most magnetic metals' net moments too large, a few by over half. A weak moment can be several times too large, and even a large one may not be real."], "caution": "Some of these results are doubtful; see the notes after them.", "structure": {"cell": {"a": 7.809, "b": 3.522, "c": 4.957, "beta": 107.57}, "sites": [["Ni", "2a", 0, 0, 0], ["Ni", "4i", 0.3324, 0, 0.1626], ["Ni", "4i", 0.3336, 0, 0.67], ["Al", "2c", 0, 0, 0.5]], "relaxed_in": "r²SCAN", "starting_structure": "a calculated one from the Alexandria database"}, "values": {"magnetic_order": "ferromagnetic", "kind_of_order_is_decided_in_this_method": true, "net_moment_μB_per_formula_unit": 2.17, "magnetisation_T": 0.39, "site_moments_μB": {"Ni1": 0.55, "Ni2": 0.55, "Ni3": 0.4, "Al": -0.03}, "spin_polarisation_at_fermi_level_percent": -59, "list_of_orders": [{"order": "parallel spins", "energy_meV_per_magnetic_atom": 0}, {"order": "spins opposed in none of the Ni2–Ni2 pairs at 2.47 Å, all of the Ni2–Ni3 pairs at 2.51 Å and none of the Ni1–Ni3 pairs at 3.47 Å", "energy_meV_per_magnetic_atom": 14.7}, {"order": "spins opposed in all of the Ni2–Ni2 pairs at 2.47 Å, none of the Ni2–Ni3 pairs at 2.51 Å and all of the Ni1–Ni3 pairs at 3.47 Å (0.2 μB on Ni)", "energy_meV_per_magnetic_atom": 26}]}, "ground_state": {"method": "r²SCAN", "program": "dft", "energy_above_hull_meV_per_atom": 36}, "notes_on_the_results": {"notes": ["By their coarse meshes of k-points, the list's energies can be several meV off.", "The polarisation is averaged over about 0.1 eV, and is negative since it favours the minority spin.", "Another structure of this formula, one from Alexandria in space group Cmmm, lies 19 meV per atom below the crystal.", "This is the lowest state found from 28 collinear starts. The list's distances and energies, per Ni, are from rougher runs with fewer k-points, on the structure relaxed from parallel spins. With the two compared states relaxed and with the full k-points, the best other state lies 14.5 meV per Ni higher. The list leaves out further states, from +27 up."]}}